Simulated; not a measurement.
{"formula": "C13H12S2", "space_group": "P2_12_12", "property": "band gap under pressure", "method": {"name": "r²SCAN+rVV10, from cells of slightly less and more volume with the shape and atoms relaxed, at 0 K", "program": "dft", "known_error": "In our tests of r²SCAN on nine mostly stiff crystals without moments, the gap's dE/d ln V was on average 1.0 eV from the measured one and its dE/dP 7 meV per GPa, though a soft crystal's error per GPa can be many times that."}, "notes": ["Its molecules, chains or layers are only weakly bound to one another, so the modulus, and any slope per GPa, is rough.", "The remaining notes are on the crystal's structure and ground state.", "In a crystal of molecules, the gap in r²SCAN+rVV10 was typically 35 to 45% narrower than by G₀W₀ in our tests."], "caution": "Some of these results are doubtful; see the notes after them.", "values": {"gap_slope_with_pressure_meV_per_GPa": -99.8, "gap_slope_with_log_volume_eV": 1.15, "least_direct_gap_slope_with_log_volume_eV": 0.95, "hydrostatic_bulk_modulus_GPa": 11.5}, "structure": {"cell": {"a": 10.127, "b": 12.029, "c": 4.377}, "sites": [["C", "2a", 0, 0, 0.2335], ["C", "4c", 0.0086, 0.3356, 0.805], ["C", "4c", 0.0161, 0.2301, 0.9348], ["C", "4c", 0.1043, 0.3719, 0.601], ["C", "4c", 0.1213, 0.1602, 0.8614], ["C", "4c", 0.2092, 0.302, 0.5273], ["C", "4c", 0.218, 0.1971, 0.6561], ["H", "4c", 0.0228, 0.9299, 0.3826], ["H", "4c", 0.0595, 0.7952, 0.095], ["H", "4c", 0.0734, 0.6107, 0.8665], ["H", "4c", 0.0983, 0.4536, 0.4977], ["H", "4c", 0.2003, 0.643, 0.4033], ["H", "4c", 0.2164, 0.8291, 0.6346], ["S", "4c", 0.1481, 0.0271, 0.0169]], "relaxed_in": "r²SCAN+rVV10", "starting_structure": "a measured one from the Crystallography Open Database"}, "ground_state": {"method": "r²SCAN+rVV10", "program": "dft", "energy_above_hull_meV_per_atom": 150, "band_gap_eV": 3.55, "magnetic_order": "none"}, "notes_on_the_results": {"notes": ["With 2% less and more volume (steps of 0.02 in ln V), and the shape and atoms relaxed, the pressure changes by +0.25 and −0.21 GPa, which is a bulk modulus of 11.5 GPa. Each 1% of volume changes a by 0.29%, b by 0.31% and c by 0.40%.", "The r²SCAN+rVV10 gap changes by −23 meV when squeezed and by +23 meV when stretched, so dE/d ln V is 1.15 eV and dE/dP is −99.8 meV per GPa.", "The least direct gap changes by −19 meV when squeezed and by +19 meV when stretched, so its dE/d ln V is 0.95 eV and its dE/dP is −82.7 meV per GPa.", "A slope of under 1 eV in the volume is within the method's error, so even its sign is unsure.", "The remaining notes are on the crystal's structure and ground state.", "Its volume ends 6% smaller than in the measured structure from which it began. The calculation leaves out thermal and zero-point expansion."]}, "run_times": {"this_property": ["r²SCAN+rVV10 relaxation in a fixed cell, 8 runs (54 atoms, 84 k-points): from 19 s (4 steps) to 66 s (7 steps) on 16 vCPUs, summing to 4.9 min.", "r²SCAN+rVV10 single point with band energies, 3 runs (54 atoms, 20 k-points, bands at 28 k-points): 11 to 13 s each on 16 vCPUs (AMD EPYC), summing to 36 s.", "Together these used 87 vCPU-minutes."]}}